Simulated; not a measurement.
{"series": "Permittivity and gap: perovskite YMO₃, stress-free", "what_changes": "M", "about": "These values are gathered from the members' own records, and the series may have further members that aren't given here. A pair of members is compared in the methods that have both. The methods disagree on it if two put it in opposite orders, each by more than any stated margin, and it's otherwise too close to tell if one is within that margin. Signs are counted likewise. A percentage is null where the mean size is within the margin. Agreement between methods doesn't show that they're right.", "quantities": [{"quantity": "1000 over the mean static permittivity", "methods_and_checks": ["DFT in VASP at 0 K, in small ordered cells, from structures that the learned potential PET-MAD proposed. Each functional has its own relaxations. A ferroelectric cell's permittivity is that of one frozen domain. So a dopant or strain that makes it more polar can lower it here, and yet raise it at room temperature, by bringing the Curie point nearer. No such permittivity has a check against measurements. Of the checks against measurements that bear on such cells, r²SCAN+rVV10 passed 2 and missed none, as the members' records say."], "members": [{"member": "Al", "r²SCAN+rVV10": 60.0, "PBEsol": 58.8, "LDA": 62.1}, {"member": "Sc", "r²SCAN+rVV10": 38.7, "PBEsol": 36.5, "LDA": 39.5}], "agreement": {"margin": 0.6, "all methods": {"on_each_member's_sign": {"agree": 2, "disagree": 0}, "on_each_pair's_order": {"agree": 1, "disagree": 0}}, "PBEsol against r²SCAN+rVV10": {"on_each_member's_sign": {"agree": 2, "disagree": 0}, "on_each_pair's_order": {"agree": 1, "disagree": 0}, "mean_difference": -1.7, "mean_absolute_difference_as_percent_of_the_mean_size": 3.4, "mean_absolute_difference_in_changes_between_members_as_percent_of_their_mean_size": 4.7}, "LDA against r²SCAN+rVV10": {"on_each_member's_sign": {"agree": 2, "disagree": 0}, "on_each_pair's_order": {"agree": 1, "disagree": 0}, "mean_difference": 1.45, "mean_absolute_difference_as_percent_of_the_mean_size": 2.9, "mean_absolute_difference_in_changes_between_members_as_percent_of_their_mean_size": 6.1}}}, {"quantity": "the permittivity between fields of ±1 MV/cm along the most polarisable axis", "methods_and_checks": ["DFT in VASP at 0 K, in small ordered cells, from structures that the learned potential PET-MAD proposed. Each functional has its own relaxations. For such cells it has no check against measurements."], "members": [{"member": "Al", "r²SCAN+rVV10": 16.8, "PBEsol": 17.1, "LDA": 16.3}, {"member": "Sc", "r²SCAN+rVV10": 32.9, "PBEsol": 34.3, "LDA": 30.8}], "agreement": {"margin": 0.9, "all methods": {"on_each_member's_sign": {"agree": 2, "disagree": 0}, "on_each_pair's_order": {"agree": 1, "disagree": 0}}, "PBEsol against r²SCAN+rVV10": {"on_each_member's_sign": {"agree": 2, "disagree": 0}, "on_each_pair's_order": {"agree": 1, "disagree": 0}, "mean_difference": 0.85, "mean_absolute_difference_as_percent_of_the_mean_size": 3.4, "mean_absolute_difference_in_changes_between_members_as_percent_of_their_mean_size": 6.8}, "LDA against r²SCAN+rVV10": {"on_each_member's_sign": {"agree": 2, "disagree": 0}, "on_each_pair's_order": {"agree": 1, "disagree": 0}, "mean_difference": -1.3, "mean_absolute_difference_as_percent_of_the_mean_size": 5.2, "mean_absolute_difference_in_changes_between_members_as_percent_of_their_mean_size": 9.9}}}, {"quantity": "the gap, in eV", "methods_and_checks": ["DFT in VASP at 0 K, in small ordered cells, from structures that the learned potential PET-MAD proposed. Each functional has its own relaxations, but for the hybrids and any G₀W₀, which are on the r²SCAN+rVV10 structures. Of the checks against measurements that bear on such cells, HSE06 passed 1 and missed none, as the members' records say."], "members": [{"member": "Al", "r²SCAN+rVV10": 6.24, "PBEsol": 5.65, "LDA": 5.67, "HSE06": 7.38, "dielectric-dependent hybrid": 8.03}, {"member": "Sc", "r²SCAN+rVV10": 5.06, "PBEsol": 4.51, "LDA": 4.48, "HSE06": 6.36, "dielectric-dependent hybrid": 6.69}], "agreement": {"margin": 0.02, "all methods": {"on_each_member's_sign": {"agree": 2, "disagree": 0}, "on_each_pair's_order": {"agree": 1, "disagree": 0}}, "PBEsol against r²SCAN+rVV10": {"on_each_member's_sign": {"agree": 2, "disagree": 0}, "on_each_pair's_order": {"agree": 1, "disagree": 0}, "mean_difference": -0.57, "mean_absolute_difference_as_percent_of_the_mean_size": 10.1, "mean_absolute_difference_in_changes_between_members_as_percent_of_their_mean_size": 3.4}, "LDA against r²SCAN+rVV10": {"on_each_member's_sign": {"agree": 2, "disagree": 0}, "on_each_pair's_order": {"agree": 1, "disagree": 0}, "mean_difference": -0.575, "mean_absolute_difference_as_percent_of_the_mean_size": 10.2, "mean_absolute_difference_in_changes_between_members_as_percent_of_their_mean_size": 0.8}, "HSE06 against r²SCAN+rVV10": {"on_each_member's_sign": {"agree": 2, "disagree": 0}, "on_each_pair's_order": {"agree": 1, "disagree": 0}, "mean_difference": 1.22, "mean_absolute_difference_as_percent_of_the_mean_size": 21.6, "mean_absolute_difference_in_changes_between_members_as_percent_of_their_mean_size": 13.6}, "dielectric-dependent hybrid against r²SCAN+rVV10": {"on_each_member's_sign": {"agree": 2, "disagree": 0}, "on_each_pair's_order": {"agree": 1, "disagree": 0}, "mean_difference": 1.71, "mean_absolute_difference_as_percent_of_the_mean_size": 30.3, "mean_absolute_difference_in_changes_between_members_as_percent_of_their_mean_size": 13.6}}}]}